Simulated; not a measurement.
{"formula": "CaO", "space_group": "Fm-3m", "property": "an insulator's onset of absorption, refractive index and limiting solar efficiency", "method": {"name": "an absorption spectrum, starting from the crystal as relaxed in r²SCAN", "program": "dft", "settings": {"gap": "G0W0", "wavelength": 589, "thickness": 500}, "run_in": "r²SCAN", "by_quantity": ["optical gap: r²SCAN with independent particles and G₀W₀'s gap, where absorption reaches 1 per μm; by direct transitions alone, 0.45 eV above the indirect gap", "band gap: G₀W₀ from r²SCAN", "birefringence: r²SCAN with independent particles and G₀W₀'s gap, at 589 nm; in size", "birefringence: r²SCAN with independent particles and G₀W₀'s gap, at long wavelengths; in size", "electronic permittivity: r²SCAN with independent particles and G₀W₀'s gap", "refractive index: r²SCAN with independent particles and G₀W₀'s gap, at 589 nm", "refractive index: r²SCAN with independent particles and G₀W₀'s gap, at long wavelengths"], "in_general": "Direct transitions are summed as independent particles, usually on r²SCAN's bands, and all are moved by one shift, to the chosen method's least direct gap. Excitons, local fields, phonons and spin–orbit coupling are left out. Abbe numbers are typically a quarter too high, and absorption near the edge is often only half the measured. The DFT code gives the shifted dielectric function and the gap's transitions, from few k-points, since it interpolates by k·p theory. Our own scripts work out the absorption, indices, Kane energy and a film's limiting efficiency under NREL's ASTM G173 spectrum.", "caveats": ["A shift to G₀W₀'s gap, with no excitons to draw the absorption back down, tends to make the index and its dispersion too low, most where the gap is wide."]}, "notes": ["A shift to G₀W₀'s gap, with no excitons to draw the absorption back down, tends to make the index and its dispersion too low, most where the gap is wide. Our tests of the index and the Abbe number were with HSE06's gap."], "values": {"photon_energy_at_which_absorption_reaches_1_per_μm_in_eV": "6.9 (by direct transitions alone, 0.45 eV above the indirect gap)", "height_of_the_onset_of_absorption_above_the_band_gap_in_eV": 0.45, "Kane_energy_of_the_transition_across_the_least_direct_gap_in_eV": 3.08, "spread_of_the_onset_of_absorption_between_polarisations_in_eV": 0, "absorption_coefficient_at_589_nm_in_per_μm": 0, "limiting_solar_efficiency_of_a_film_500_nm_thick_in_%": 0, "refractive_index_at_589_nm": 1.78, "refractive_index_at_589_nm_if_that_lies_below_the_direct_gap": 1.78, "long-wave_refractive_index_by_independent_particles": 1.76, "electronic_permittivity_by_independent_particles": 3.09, "birefringence_at_589_nm": 0, "birefringence_at_589_nm_if_that_lies_below_the_direct_gap": 0, "long-wave_birefringence_by_independent_particles": 0, "Abbe_number": 58.1, "band_gap_by_G₀W₀_to_which_the_spectrum_is_moved_in_eV": 6.45}, "structure": {"cell": {"a": 4.795}, "sites": [["Ca", "4a", 0, 0, 0], ["O", "4b", 0.5, 0.5, 0.5]], "relaxed_in": "r²SCAN", "starting_structure": "a measured one from the Crystallography Open Database"}, "notes_on_the_results": {"notes": ["Optical spectrum by independent particles, in the DFT code with r²SCAN, without excitons, local fields, phonons or spin–orbit coupling. Every transition is moved up by 2.32 eV, which makes the least direct gap the same as in G₀W₀ from r²SCAN, 6.90 eV. The band gap in G₀W₀ from r²SCAN is 6.45 eV, and without phonons nothing is absorbed between the two.", "The transition across r²SCAN's least direct gap, at X, is allowed: its Kane energy 2|p|²/m is 3.08 eV, as a mean over polarisations. That is summed over the 2 transitions within about 0.03 eV of the lowest.", "Averaged over polarisations, absorption reaches 1 per μm (10⁴ cm⁻¹) at 6.90 eV, which is 0.45 eV above the band gap of 6.45 eV, and 10 per μm at 6.99 eV. At 589 nm (2.10 eV) there is none.", "Up to 14 eV, the mean ε₂ has peaks of 5.5 at 11.5 eV and 7.0 at 12.6 eV.", "With the ions held, the mean permittivity is 3.09 in the static limit, for a long-wave index of 1.76. At 589 nm the refractive index is 1.78. The index rises by 0.0134 from 656 to 486 nm, for an Abbe number of 58.1.", "So wide a gap takes little sunlight: a film 500 nm thick would have a limiting efficiency of 0.0%."]}, "run_times": {"this_calculation": ["G₀W₀@r²SCAN quasiparticle energies with their ground state, 6 runs (2 atoms): from 1 s (16 k-points, 71 bands, 100 eV screening cutoff) to 34 s (16 k-points, 928 bands, 600 eV screening cutoff) on 4 vCPUs (Intel Xeon), summing to 81 s.", "r²SCAN single point with band energies (2 atoms, 7×7×7 k-mesh, bands at 13 k-points): 2 s on 4 vCPUs (Intel Xeon).", "r²SCAN single point with independent-particle optics, 2 runs (2 atoms, 8×8×8 k-mesh): 2 s (1 k-point for the optics, 10 empty bands) and 3 s (12 empty bands) on 4 vCPUs (Intel Xeon).", "Together these used 5.9 vCPU-minutes."]}}